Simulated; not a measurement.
{"formula": "Ag3AsS4", "space_group": "Pmn2_1", "property": "point defect", "of": {"defect": "P on S's site", "site": ["S", "4b", 0.2294, 0.6592, 0.5839]}, "method": {"name": "HSE06 supercell at one k-point, with the atoms held where r²SCAN left them after a search in PBEsol, and corrected for its size", "program": "VASP 6.6.1, with our DFT code for the band gap and the permittivities, and pydefect 0.10.1 for the correction", "known_error": "Only two deep acceptors' levels were checked, which were 0.06 and 0.13 eV deeper than measured."}, "notes": ["Only the nearest neighbours are listed, so longer bonds may be left out.", "The remaining notes are on the crystal's structure and ground state.", "r²SCAN puts Cu's and Ag's filled d levels too high, so such a compound's gap is typically 0.6 to 1.1 eV too narrow, and can close."], "structure": {"cell": {"a": 7.817, "b": 6.987, "c": 6.615}, "sites": [["Ag", "2a", 0, 0.1495, 0], ["Ag", "4b", 0.2327, 0.3096, 0.46], ["As", "2a", 0, 0.8143, 0.4792], ["S", "2a", 0, 0.1029, 0.6101], ["S", "2a", 0, 0.8132, 0.1485], ["S", "4b", 0.2294, 0.6592, 0.5839]], "relaxed_in": "r²SCAN", "starting_structure": "a measured one from the Crystallography Open Database"}, "values": {"host_band_gap_eV": 1.56, "stable_charges": [1, 0, -1], "transition_levels": [{"charges": "+1/0", "above_valence_band_eV": 0.22, "below_conduction_band_eV": 1.35}, {"charges": "0/-1", "above_valence_band_eV": 0.91, "below_conduction_band_eV": 0.65}]}, "ground_state": {"method": "r²SCAN", "program": "our DFT code", "energy_above_hull_meV_per_atom": 0, "magnetic_order": "none"}, "notes_on_the_results": {"notes": ["Charges from +3 to −1 were calculated, in a supercell of 48 atoms whose images lie 9.6 Å apart. There, at one mean-value k-point, away from Γ, VASP relaxed 17 defect structures with PBEsol, and then, with r²SCAN, the best at each charge that the defect held. A relaxation stops, often at its first step in the second functional, once it is predicted to gain under 4 meV more in the first or 8 meV in the second, and that gain is counted. One that runs out of steps may have up to 50 meV left. The size correction (after Kumagai and Oba) uses a static permittivity of 9.7 to 10.3 by axis. Of three sites it is on the one that is lowest at a charge of −1, by 0.06 and 0.08 eV in PBEsol. Its other charges were started only there, and on another site its levels may differ.", "VASP then ran HSE06 on four of the defect's structures and on the perfect cell, with the atoms held. Those are the states that were stable in r²SCAN or might become so, and the hybrid hasn't tested any other charge. The valence-band top is the perfect cell's highest level, moved by r²SCAN's step from its k-point to the true top, and the gap of 1.6 eV is HSE06's by our DFT code.", "As the Fermi level rises through the gap, the defect's charge goes from +1 to 0, then −1. (+1/0) lies 0.22 eV above the valence-band top and 1.35 eV below the conduction-band bottom. (0/−1) lies 0.91 eV above the valence-band top and 0.65 eV below the conduction-band bottom.", "Counting from the valence-band top, the study from r²SCAN's energies, in the same gap, has (+2/0) at 0.07 eV; (0/−1) at 0.98 eV. Not all of that study's levels are settled.", "At a charge of −1, it has 1 As at 2.22 Å and 3 Ag at 2.40 to 2.44 Å, where S had 1 As at 2.21 Å and 3 Ag at 2.51 to 2.58 Å. At a charge of 0, with one unpaired electron and 39% of the atoms' spin on one P, it has 1 As at 2.28 Å and 3 Ag at 2.41 to 2.45 Å, where S had 1 As at 2.21 Å and 3 Ag at 2.51 to 2.58 Å. At a charge of +1, it has 1 As at 2.26 Å, 1 S at 2.28 Å and 2 Ag at 2.40 to 2.45 Å, where S had 1 As at 2.21 Å and 3 Ag at 2.51 to 2.58 Å, and lies 0.9 Å off the site, and one Ag atom has moved 1.0 Å away from the defect's site."]}, "run_times": {"this_property": ["Our DFT code, r²SCAN single point (16 atoms, 36 k-points): 10 s on 4 vCPUs (AMD EPYC).", "Our DFT code, HSE06 single point with band energies (16 atoms, 54 k-points, bands at 2 k-points): 3.8 min on 16 vCPUs (AMD EPYC).", "Our DFT code, r²SCAN single point with band energies (16 atoms, 54 k-points, bands at 4 k-points): 17 s on 4 vCPUs (AMD EPYC).", "Our DFT code, r²SCAN DFPT Γ-point phonons, permittivity and Born charges with their ground state (16 atoms, 72 k-points, 294-point k-mesh for the density and further k-points of its own for the field's response): 5.4 min on 16 vCPUs (AMD EPYC).", "pydefect, finite-size charge corrections, 28 runs: 1 to 3 s each on 4 vCPUs (AMD EPYC), summing to 60 s.", "Its runs, timed or not, include those on the perfect crystal, and the semilocal search for the defect's structures."]}}